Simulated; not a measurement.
{"formula": "Ag8Ga", "space_group": "I4/mmm", "property": "relaxed structure and formation energy", "method": {"name": "r²SCAN", "program": "dft", "known_error": "On alloys and other crystals with few anions or none in our tests, it missed measured formation enthalpies by 0.05 eV per atom and volumes by 1.5% on average. Its competing phases and elements may have used any of our builds. Put on one zero, their energies agreed within 0.13 meV per atom in nine of ten, but about one magnetic run in fifty ended in another state."}, "notes": ["A learned potential took the relaxation's first steps, and DFT finished it. No distortion of lower symmetry was looked for, except any that an order of spins or orbitals brings, so the crystal may be unstable against one.", "The hull is built from a list of measured and predicted phases of these elements, in the same method. Most of those were relaxed by a learned potential and then loosely by DFT, which in a few left the potential's cell as it was.", "In our tests the cohesive energies of 22 transition metals missed by 0.4 eV per atom on average, and a compound carries its elements' errors in proportion.", "The states at the Fermi level are averaged over about 0.1 eV.", "A label such as Ag1 counts that element's sites, in the structure's order.", "The formation energy is relative to fcc Ag and α-Ga.", "Our list of phases has no other structure of this formula, so none was compared."], "structure": {"cell": {"a": 8.627, "c": 4.144}, "sites": [["Ag", "8h", 0.3349, 0.3349, 0], ["Ag", "8i", 0.3317, 0, 0], ["Ga", "2a", 0, 0, 0]], "relaxed_in": "r²SCAN", "before_relaxation": {"source": "a calculated one from the Alexandria database", "space_group": "I4/mmm", "cell": {"a": 8.764, "c": 4.147}, "sites": [["Ag", "8h", 0.335, 0.335, 0], ["Ag", "8i", 0.3318, 0, 0], ["Ga", "2a", 0, 0, 0]]}}, "values": {"formation_energy_eV_per_atom": 0.007, "energy_above_hull_meV_per_atom": 14, "cohesive_energy_eV_per_atom": 2.86, "band_gap_eV": 0.0, "states_at_fermi_level_per_eV_per_atom": 0.26, "unenhanced_sommerfeld_coefficient_mJ_per_K2_per_mol_of_atoms": 0.62, "density_g_per_cm3": 10.04, "volume_Å3_per_atom": 17.13, "magnetic_order": "none", "dimensions_of_bonding": 3, "is_polar": false, "nearest_neighbours_Å": {"Ag–Ag": 2.85, "Ag–Ga": 2.86}, "neighbours": {"Ag1": "10 Ag at 2.85 to 2.93 Å and 2 Ga at 2.89 Å [cuboctahedron]", "Ag2": "1 Ga at 2.86 Å and 11 Ag (2 at 2.89, 5 at 2.90 and 4 at 2.92 Å) [cuboctahedron]", "Ga": "12 Ag (4 at 2.86 and 8 at 2.89 Å) [cuboctahedron]"}, "lowest_mixture_of_other_formulas": [{"formula": "Ag7Ga2", "space_group": "P-62m", "share_of_atoms": 0.5, "formation_energy_eV_per_atom": -0.014, "structure_is_by_analogy": true}, {"formula": "Ag", "share_of_atoms": 0.5}], "energy_above_that_mixture_meV_per_atom": 14}, "notes_on_the_results": {"notes": ["The relaxed crystal is itself among the listed phases, one from Alexandria.", "No lower state came from starting with parallel spins."]}, "run_times": {"relaxation_and_ground_state": ["The learned potential PET-MAD, first guess at the structure, which DFT may not use (9 atoms): 16 s on 4 vCPUs (AMD EPYC).", "r²SCAN single point, 5 runs (9 atoms): from 7 s (192 k-points, light settings) to 14 s (648 k-points) on 4 vCPUs (AMD EPYC), summing to 52 s.", "r²SCAN relaxation, 2 runs (9 atoms): 8 s (320 k-points, 7 steps) and 11 s (648 k-points, 6 steps) on 16 vCPUs.", "r²SCAN single point with band energies (9 atoms, 320 k-points, bands at 134 k-points): 10 s on 16 vCPUs (AMD EPYC).", "Together these used 12 vCPU-minutes."]}}